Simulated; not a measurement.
{"property": "local vibrational modes of a defect", "host": "bulk hexagonal BN", "formula": "BN", "defect": "C on a site of B paired with Si on a site of B", "symbol": "C_B–Si_B", "charge": "0", "space_group_of_the_host": "P6_3/mmc", "series": ["Local modes of C on a site of B paired with another defect, in bulk hexagonal BN", "Local modes of C_B–Si_B in bulk hexagonal BN, by charge", "Local modes of C_B–Si_B(0) across hosts"], "method": "Every value is calculated by DFT, and not measured, in the plane-wave PAW program VASP 6.6.1, and is in the meta-GGA r²SCAN unless it's under another method's name. The cell has 96 sites, on the measured lattice (Wyckoff, Crystal Structures, volume 1, 1963), with one mean-value k-point, a cutoff of 500 eV and the PAW files B_GW, C_GW_new, N_GW_new and Si. Each run began with a rough one in PBEsol. The form and spin that it starts from were the lowest at this charge in HSE06, in a search of many sites, shapes and spins in our DFT code, on an earlier build, in which this charge is stable for some Fermi levels. That leaves out states whose carrier spreads into the host's bands. Such a search misses a lower form in about 4% of cases. r²SCAN relaxed that start, and moved the light atom (C#1) by ±0.02 Å along three axes. The other force constants began as the perfect supercell's in r²SCAN, with guessed springs for new bonds. Those that a local mode needs were then calculated, by further moves along it, until at least 95% of it lay along calculated moves. That analysis is by our own code. To compare methods, the screened hybrid HSE06 and the GGAs PBEsol and RPBE were each set to relax the defect in that cell, and to move one light atom there along its stiffest axis. All keep that one lattice. Each method's own would change its values. There is no dispersion term, spin–orbit coupling, temperature or zero-point expansion of the lattice.", "lab_check": "For modes of heavier atoms, r²SCAN passed a check against 45 measured lines in semiconductors, with none in an oxide. It found no mode for one. Its harmonic values of the rest were 2.0% off on average and 9% at worst, and its changes between defects in one host were 8% off, with the right sign in 269 of the 270 that were over 3%. HSE06 was about 2% off, and PBEsol and RPBE 3 to 4% too low. Over both H and heavier atoms, 45 isotope shifts were 4.6% off. Most of the measured lines were read in abstracts, reviews and tables, and no mode in a gap of the host's bands was among them.", "known_error": "In 95 defects in oxides, nitrides and other crystals with wide gaps, a cell of about twice this size changed local modes by 0.5% on average and 2.6% at most, but for one that relaxed otherwise. A 2×2×2 k-mesh changed those of about 120 defects by 0.2% on average and 3% at most. Harder PAW files at 950 eV changed 115 defects' modes by 0.5% on average and 7% at most. Moving every atom changed three defects' by at most 0.2%. A mode near a band's edge can count as local in one cell and not in another, and one can be missed if it's weakly localised, above all in a gap, or if it lies mostly on a displaced neighbour. Under 1,000 cm⁻¹ HSE06's values, which come from its forces, are now and then rough. ", "definitions": "A local mode here lies outside the perfect crystal's phonon bands (over 1% above their top, or in a gap and 2.5% clear of them), and has at least 30% of its kinetic energy on the light atoms and their neighbours. The defect's other atoms may have modes of their own, which are given apart, and only where they were calculated and lie over 2% above the bands. The point group is that of the atoms within about 3 Å of the defect, to 0.05 Å. Modes that it makes degenerate are given as one, at their mean, since the cell's shape and its k-points can split them, and can lower the point group too. Wavenumbers are harmonic unless they're called anharmonic, and are for each element's commonest isotope. Whether a mode shows in infrared absorption or Raman scattering isn't calculated. A light atom's force constants and own wavenumbers are with every other atom held, along its three principal axes, and aren't lines of a spectrum. Its quartiles are those of the wavenumbers among which its kinetic energy along that axis is shared once all atoms move. Inside the host's bands these are rough, since they rest mostly on the perfect crystal's force constants, and are no sharp lines. A small v is a vacancy.", "structure_in_r²SCAN": {"shape": "One Si lies 0.73 Å from a 3-fold site of B, with 3 N at 1.75 to 1.82 Å. One C lies on a 3-fold site of B, with 3 N at 1.32 to 1.40 Å. Those two atoms are 2.71 Å apart.", "point_group": "C1", "atoms_Å": {"C#1": "0.000 0.000 0.000", "N#2": "-1.131 -0.690 0.013", "N#3": "1.204 -0.669 -0.051", "N#4": "-0.028 1.397 -0.067", "Si#5": "-2.571 0.008 -0.844"}, "largest_force_left_eV/Å": 0.004}, "electrons_in_r²SCAN": {"net_spin_μB": 0, "least_gap_within_one_spin_at_the_k_point_eV": 1.5, "energies_of_other_net_spins_above_it_unrelaxed_eV": {"2 μB": 1.36}}, "top_of_the_host's_phonon_bands_in_r²SCAN": "1541 cm⁻¹, from the force constants of a perfect cell of 168 sites. Those lack the long-range field of the longest longitudinal optical waves, which may lie higher, or in a gap. Without that field a gap among the optical bands can also close, and a mode in it then isn't listed.", "local_modes": "In r²SCAN none was found about C#1, whose motion is shared among the host's own modes, or only weakly localised.", "light_atoms_in_r²SCAN": [{"atom": "C#1", "neighbours_Å": {"N#2": 1.325, "N#3": 1.378, "N#4": 1.399}, "principal_axes": [{"axis": "-0.91 -0.41 -0.01", "force_constant_eV/Å²": 71.0, "own_wavenumber_cm⁻¹": 1268, "quartiles_cm⁻¹": [740, 1420, 1550]}, {"axis": "-0.41 0.91 -0.03", "force_constant_eV/Å²": 58.2, "own_wavenumber_cm⁻¹": 1148, "quartiles_cm⁻¹": [700, 1250, 1370]}, {"axis": "-0.02 0.02 1.00", "force_constant_eV/Å²": 18.7, "own_wavenumber_cm⁻¹": 650, "quartiles_cm⁻¹": [640, 700, 760]}]}], "own_wavenumber_of_C#1_along_its_stiffest_axis": {"by_method_cm⁻¹": {"r²SCAN": 1268, "HSE06": 1289, "PBEsol": 1262, "RPBE": 1258}, "methods'_range_as_%_of_their_mean": 2.4}, "bonds_by_method_Å": {"C#1–N#2": {"r²SCAN": 1.325, "HSE06": 1.321, "PBEsol": 1.327, "RPBE": 1.329}}, "host_crystal": {"primitive_cell_Å": ["2.5040 0.0000 0.0000", "-1.2520 2.1685 0.0000", "0.0000 0.0000 6.6610"], "supercell_matrices": {"96 sites": [[3, 0, 1], [-3, 0, 1], [-2, -4, -1]]}}, "run_times": ["r²SCAN relaxation, force constants and local modes, in VASP, in the small cell (96 atoms): 1,049 s on 16 vCPUs (AMD EPYC).", "HSE06 relaxation and displacements, in VASP, in the small cell (96 atoms): 1,494 s on 16 vCPUs (AMD EPYC).", "PBEsol relaxation and displacements, in VASP, in the small cell (96 atoms): 226 s on 16 vCPUs (AMD EPYC).", "RPBE relaxation and displacements, in VASP, in the small cell (96 atoms): 324 s on 16 vCPUs (AMD EPYC).", "r²SCAN single point at another spin, in VASP, in the small cell (96 atoms): 151 s on 16 vCPUs (AMD EPYC)."]}